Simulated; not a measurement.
{"formula": "PbS", "space_group": "Cmcm", "property": "Seebeck coefficient against doping and temperature", "of": {"carriers": "holes"}, "method": {"name": "Boltzmann equation at a constant relaxation time, on HSE06's bands with spin–orbit coupling, as our own script fitted them to its levels and r²SCAN's", "program": "The DFT code and BoltzTraP2 26.3.1"}, "notes": ["Each mass is that of one parabolic band with as many holes and the same conductivity or Seebeck coefficient.", "The values without an axis are for grains of all orientations side by side.", "While one sign of carrier conducts, the coefficient depends on how the relaxation time changes with energy, and not on its length. The second set of values has scattering in proportion to the density of states, which in doped crystals missed measurements by more, nearly always falling short, and sometimes had the wrong sign.", "Doping only moves the Fermi level in the static crystal's bands, which is crude at 10²¹ per cm³. Phonon drag and polarons are left out, and whether the crystal can be so doped or so heated isn't calculated.", "The remaining notes are on the crystal's structure and ground state.", "Without spin–orbit coupling, the gap in r²SCAN+rVV10 of a compound of Pb, Bi or Po can be far wider than the real one, as it is in PbTe and Bi₂Te₃.", "With spin–orbit coupling a gap in r²SCAN+rVV10 is usually too narrow, so it needn't be nearer the real one than the gap without."], "caution": "Some of these results are doubtful; see the notes after them.", "structure": {"cell": {"a": 4.131, "b": 11.734, "c": 4.258}, "sites": [["Pb", "4c", 0, 0.1275, 0.25], ["S", "4c", 0, 0.3562, 0.25]], "relaxed_in": "r²SCAN+rVV10", "starting_structure": "a calculated one from the Materials Project"}, "values": {"net_doping_per_cm3": [1e+18, 1e+19, 1e+20, 1e+21], "seebeck_coefficient_microvolt_per_K": {"300 K": [421, 236, 110, 33], "600 K": [556, 361, 190, 74], "900 K": [635, 439, 254, 116]}, "seebeck_coefficient_with_scattering_by_density_of_states_microvolt_per_K": {"300 K": [343, 158, 36, -11], "600 K": [452, 258, 95, -2], "900 K": [525, 329, 148, 18]}, "seebeck_coefficient_by_axis_microvolt_per_K": {"a": {"300 K": [430, 244, 117, 29], "600 K": [564, 369, 194, 66], "900 K": [638, 441, 254, 110]}, "b": {"300 K": [401, 215, 95, 35], "600 K": [534, 341, 177, 81], "900 K": [609, 428, 247, 122]}, "c": {"300 K": [416, 230, 103, 38], "600 K": [548, 354, 186, 82], "900 K": [634, 438, 254, 124]}}, "conductivity_over_relaxation_time_1e18_per_ohm_m_s": {"300 K": [0.12, 1.2, 11, 69], "600 K": [0.1, 1.0, 9.5, 64], "900 K": [0.086, 0.85, 8.1, 57]}, "conductivity_over_relaxation_time_by_axis_1e18_per_ohm_m_s": {"a": {"300 K": [0.17, 1.7, 16, 110], "600 K": [0.16, 1.6, 15, 100], "900 K": [0.13, 1.3, 13, 89]}, "b": {"300 K": [0.02, 0.19, 1.4, 8.2], "600 K": [0.015, 0.14, 1.2, 7.7], "900 K": [0.011, 0.11, 1.0, 7.0]}, "c": {"300 K": [0.17, 1.7, 14, 89], "600 K": [0.14, 1.4, 12, 84], "900 K": [0.11, 1.1, 10, 76]}}, "undoped_seebeck_coefficient_microvolt_per_K": {"600 K": -15, "900 K": -32}, "undoped_seebeck_coefficient_with_scattering_by_density_of_states_microvolt_per_K": {"600 K": -7, "900 K": 60}, "undoped_seebeck_coefficient_by_axis_microvolt_per_K": {"a": {"600 K": 497, "900 K": 437}, "b": {"600 K": -1164, "900 K": -877}, "c": {"600 K": 298, "900 K": 240}}, "undoped_conductivity_over_relaxation_time_1e18_per_ohm_m_s": {"600 K": 2.9e-05, "900 K": 0.0043}, "undoped_conductivity_over_relaxation_time_by_axis_1e18_per_ohm_m_s": {"a": {"600 K": 3.3e-05, "900 K": 0.0045}, "b": {"600 K": 2.3e-05, "900 K": 0.0039}, "c": {"600 K": 3.2e-05, "900 K": 0.0045}}, "undoped_carriers_of_each_sign_per_cm3": {"600 K": 140000000000000.0, "900 K": 2.5e+16}, "fermi_level_below_the_valence_band_top_eV": {"300 K": [-0.06, 0.01, 0.12, 0.34], "600 K": [-0.19, -0.06, 0.08, 0.31], "900 K": [-0.35, -0.17, 0.02, 0.28]}, "conductivity_mass_in_electron_masses": {"300 K": [0.23, 0.24, 0.27, 0.41], "600 K": [0.27, 0.27, 0.3, 0.44], "900 K": [0.33, 0.33, 0.35, 0.49]}, "seebeck_mass_in_electron_masses": {"300 K": [0.57, 0.6, 0.87, 1.1], "600 K": [0.81, 0.83, 0.95, 1.3], "900 K": [1.0, 1.0, 1.1, 1.4]}, "highest_power_factor_over_relaxation_time_1e10_W_per_m_K2_s": {"300 K": 14, "600 K": 40, "900 K": 78}, "doping_at_that_power_factor_per_cm3": {"300 K": 2e+20, "600 K": 3e+20, "900 K": 1e+21}, "seebeck_coefficient_at_that_power_factor_microvolt_per_K": {"300 K": 86, "600 K": 128, "900 K": 116}, "with_a_coefficient_of_at_least_100_microvolt_per_K": {"highest_power_factor_over_relaxation_time_1e10_W_per_m_K2_s": {"300 K": 14}, "doping_at_that_power_factor_per_cm3": {"300 K": 1e+20}, "seebeck_coefficient_at_that_power_factor_microvolt_per_K": {"300 K": 100}}, "gap_of_these_bands_eV": 1.29}, "ground_state": {"method": "r²SCAN+rVV10", "program": "dft", "energy_above_hull_meV_per_atom": 19, "magnetic_order": "none"}, "notes_on_the_results": {"notes": ["The bands are r²SCAN's, corrected by a fit to HSE06's own levels at 66 k-points. Near the edges the fit misses a point that is left out of it by about 3 meV, on average.", "The bands have a gap of 1.29 eV, against a gap of 1.08 eV in r²SCAN with spin–orbit coupling.", "Within 0.3 eV of their top, the valence bands have maxima at a point near k = (0, 1, 0.37) (2 valleys), at a point near k = (0.4, 0, 0) (2 valleys, 0.17 eV lower) and at the zone-boundary point k = (0, 0, 0.5) (one valley, 0.20 eV lower). Here k is in the reciprocal axes of the conventional cell. Valleys with a barrier of under 15 meV between them count as one. Where two bands cross, the interpolation can make the crossing look like a valley.", "The sums count the calculated bands' states within 1.2 eV of the band edges, with BoltzTraP2's limit on the Fermi function's argument (fd._FD_XMAX) set to 60. For the second set, our script finds the mean squared velocity at each energy in bins of 0.005 meV, on up to eight randomly shifted k-meshes.", "BoltzTraP2 interpolated the bands from 574 k-points that symmetry leaves distinct, and misses further points near the edges by about 1 meV. As a check, the sums were repeated with those further points in the interpolation, with other random shifts. That changes the given tables of Seebeck coefficients and conductivities by 8% or less, with a coefficient's size taken as at least 86 μV/K and at most 500.", "The undoped values hang on the gap, and the coefficient above all on the assumption that electrons and holes have the same relaxation time. At 900 K the two sets disagree even in its sign, so the bands alone don't settle it. At 600 and 900 K they hold only for a perfect crystal, since a real one's defects can outnumber so few carriers. At 300 K so few carriers cross the gap that they aren't given.", "The highest power factor is sought among the dopings of 10¹⁷ to 10²¹ per cm³ that give the coefficient the carriers' own sign, and leave the Fermi level within 0.5 eV of the gap. At 900 K it is still rising at one of those limits. At 300 K its coefficient is under 100 μV/K in size, so the carriers' own conduction of heat would leave a poor thermoelectric.", "The remaining notes are on the crystal's structure and ground state.", "The crystal lies 19 meV per atom above another structure of this formula, a measured one (COD 9013402) in space group Fm-3m."], "on_the_method": {"known_error": "In our only tests with gaps over 1 eV in r²SCAN, on three oxides and TiCoSb, whose gaps reach 2.2 eV, it fell short of all 14 measured coefficients, typically by a third."}}, "run_times": {"this_property": ["r²SCAN single point, 2 runs (4 atoms): 4 s (420 k-points) and 5 s (120 k-points) on 4 vCPUs (AMD EPYC).", "r²SCAN single point with band energies, 4 runs (4 atoms, 120 k-points): from 4 s (bands at 21 k-points) to 7 s (bands at 116 k-points) on 4 vCPUs (AMD EPYC), summing to 21 s.", "r²SCAN+SOC single point with band energies, 4 runs (4 atoms, 120 k-points): from 7 s (bands at 80 k-points) to 13 s (bands at 249 k-points) on 16 vCPUs (AMD EPYC), summing to 38 s.", "r²SCAN+SOC single point with band energies, 3 runs (4 atoms, 120 k-points): from 7 s (bands at 7 k-points) to 11 s (bands at 18 k-points) on 4 vCPUs (AMD EPYC), summing to 28 s.", "Gaussian-process model of a hybrid's correction to the bands, 3 runs: 1 to 2 s each on 4 vCPUs (AMD EPYC), summing to 4 s.", "HSE06+SOC single point with band energies, 2 runs (4 atoms, 75 k-points, light settings): 25 s (bands at 20 k-points) and 40 s (bands at 28 k-points) on 16 vCPUs (AMD EPYC).", "BoltzTraP2, band interpolation and Boltzmann transport, 2 runs (4 atoms, 4 bands): 11 s (574 irreducible k-points) and 13 s (610 irreducible k-points) on 4 vCPUs (AMD EPYC).", "BoltzTraP2, band interpolation and search for valleys (4 atoms, 4 bands, 574 irreducible k-points): 5 s on 4 vCPUs (AMD EPYC).", "Together these used 34 vCPU-minutes."]}}